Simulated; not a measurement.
{"formula": "AgBi6O4(PO4)4", "space_group": "P-1", "property": "electric field gradients and quadrupole couplings", "method": {"name": "r²SCAN", "program": "dft", "known_error": "In our tests on 74 crystals, none a known magnet or with a U, 83 quadrupole couplings lay typically 10% from the measured ones, but small ones can be far off, and in four salts with nearly degenerate d orbitals Fe's Mössbauer splittings were mostly 1.6 to 3 times too large."}, "notes": ["The gradients are for atoms at rest. Vzz is the tensor's principal value of largest size. A coupling is the size of eQVzz/h, for the isotope's tabulated quadrupole moment Q (Stone, IAEA, INDC(NDS)-0833, 2021, and for Bi arXiv:2503.19488). A site's number counts its element's sites in the structure's order. The gradients are calculated with harder PAW data than usual, which can change the gradients at elements other than Bi by about a tenth.", "Spin–orbit coupling is left out, which can move the gradients at and beside Bi. In our tests it moved some heavy elements' by next to nothing, and Bi's in Bi₂Se₃ by over half.", "The gradients are those of the magnetic state, whose order, uneven filling of the orbitals or slight distortion can give a site a gradient or an asymmetry that the structure's symmetry forbids. Where it makes a site's atoms differ, the largest is given. An NQR line leaves out the hyperfine field of that order, which would split it.", "The remaining notes are on the crystal's structure and ground state.", "r²SCAN can choose the wrong magnetic order, or give one to a crystal that really has none."], "caution": "Some of these results are doubtful; see the notes after them.", "values": {"sites": {"Ag": {"Vzz_1e21_V_per_m2": -6.7, "asymmetry": 0.96}, "Bi1": {"Vzz_1e21_V_per_m2": -80.4, "asymmetry": 0.37, "Vzz_axis": "at 13° to its shortest bond (to O)", "isotope": "209Bi", "quadrupole_coupling_size_MHz": 820, "highest_NQR_line_MHz": 135}, "Bi2": {"Vzz_1e21_V_per_m2": -55.2, "asymmetry": 0.25, "Vzz_axis": "at 22° to its shortest bond (to O)", "isotope": "209Bi", "quadrupole_coupling_size_MHz": 563, "highest_NQR_line_MHz": 93.3}, "Bi3": {"Vzz_1e21_V_per_m2": -33.5, "asymmetry": 0.28, "Vzz_axis": "at 28° to its shortest bond (to O)", "isotope": "209Bi", "quadrupole_coupling_size_MHz": 342, "highest_NQR_line_MHz": 56.6}, "P1": {"Vzz_1e21_V_per_m2": 0.47, "asymmetry": 0.39}, "P2": {"Vzz_1e21_V_per_m2": -1.47, "asymmetry": 0.38}, "O1": {"Vzz_1e21_V_per_m2": 8.2, "asymmetry": 0.66, "isotope": "17O", "quadrupole_coupling_size_MHz": 5.07, "highest_NQR_line_MHz": 1.42}, "O2": {"Vzz_1e21_V_per_m2": -8.74, "asymmetry": 0.88, "isotope": "17O", "quadrupole_coupling_size_MHz": 5.41, "highest_NQR_line_MHz": 1.46}, "O3": {"Vzz_1e21_V_per_m2": -7.67, "asymmetry": 0.91, "isotope": "17O", "quadrupole_coupling_size_MHz": 4.75, "highest_NQR_line_MHz": 1.27}, "O4": {"Vzz_1e21_V_per_m2": 8.65, "asymmetry": 0.64, "isotope": "17O", "quadrupole_coupling_size_MHz": 5.35, "highest_NQR_line_MHz": 1.5}, "O5": {"Vzz_1e21_V_per_m2": 8.2, "asymmetry": 0.33, "isotope": "17O", "quadrupole_coupling_size_MHz": 5.08, "highest_NQR_line_MHz": 1.49}, "O6": {"Vzz_1e21_V_per_m2": -6.72, "asymmetry": 0.65, "isotope": "17O", "quadrupole_coupling_size_MHz": 4.16, "highest_NQR_line_MHz": 1.17}, "O7": {"Vzz_1e21_V_per_m2": 8.84, "asymmetry": 0.41, "isotope": "17O", "quadrupole_coupling_size_MHz": 5.47, "highest_NQR_line_MHz": 1.59}, "O8": {"Vzz_1e21_V_per_m2": 7.91, "asymmetry": 0.18, "isotope": "17O", "quadrupole_coupling_size_MHz": 4.89, "highest_NQR_line_MHz": 1.46}, "O9": {"Vzz_1e21_V_per_m2": -4.19, "asymmetry": 0.29, "isotope": "17O", "quadrupole_coupling_size_MHz": 2.59, "highest_NQR_line_MHz": 0.766}, "O10": {"Vzz_1e21_V_per_m2": 9.38, "asymmetry": 0.28, "isotope": "17O", "quadrupole_coupling_size_MHz": 5.81, "highest_NQR_line_MHz": 1.72}}}, "structure": {"cell": {"a": 6.919, "b": 7.494, "c": 9.285, "alpha": 106.36, "beta": 94.77, "gamma": 111.46}, "sites": [["Ag", "1a", 0, 0, 0], ["Bi", "2i", 0.1921, 0.7029, 0.6784], ["Bi", "2i", 0.3412, 0.1351, 0.5092], ["Bi", "2i", 0.4299, 0.7791, 0.0758], ["P", "2i", 0.0602, 0.264, 0.7683], ["P", "2i", 0.3462, 0.3957, 0.2432], ["O", "2i", 0.0593, 0.8051, 0.3994], ["O", "2i", 0.0887, 0.8254, 0.1305], ["O", "2i", 0.1221, 0.2343, 0.2352], ["O", "2i", 0.151, 0.4993, 0.8333], ["O", "2i", 0.2372, 0.1845, 0.7614], ["O", "2i", 0.3355, 0.9069, 0.8978], ["O", "2i", 0.3832, 0.3624, 0.0795], ["O", "2i", 0.351, 0.6084, 0.3173], ["O", "2i", 0.4449, 0.9656, 0.6284], ["O", "2i", 0.4822, 0.6279, 0.6546]], "relaxed_in": "r²SCAN", "starting_structure": "a guess, made by putting other elements into another crystal's structure, and relaxing or resizing it with learned potentials"}, "ground_state": {"method": "r²SCAN", "program": "dft", "energy_above_hull_meV_per_atom": 0, "magnetic_order": "ferromagnetic", "kind_of_order_is_decided_in_this_method": false}, "notes_on_the_results": {"notes": ["By Löwdin's projections, Bi1's p orbital along the axis of Vzz holds 0.67 electrons, and the two across it 0.47 each on average; Bi2's p orbital along the axis of Vzz holds 0.62 electrons, and the two across it 0.48 each on average; Bi3's p orbital along the axis of Vzz holds 0.53 electrons, and the two across it 0.47 each on average. These counts move charge from anions to cations, so they compare only between sites with like neighbours, and to about 0.03 electron. In our tests an imbalance of under 0.2 electron followed the gradient poorly.", "Where the asymmetry is near 1, Vzz's sign and axis say little.", "The remaining notes are on the crystal's structure and ground state.", "The magnetic order is undecided, since the lowest states are too close to rank with confidence.", "The gap depends on the order: in r²SCAN and on the same k-points, another state, with opposed spins and no net moment, has a gap that is 0.09 eV wider.", "Without a U, the gap in r²SCAN of a compound with moments on an open d shell can be several times too narrow."]}, "run_times": {"this_property": ["r²SCAN single point with electric field gradients (31 atoms, 120 k-points, spin-polarised, 800 eV cutoff): 2.9 min on 16 vCPUs (AMD EPYC).", "r²SCAN single point (31 atoms, 120 k-points, spin-polarised): 1.9 min on 16 vCPUs (AMD EPYC).", "Together these used 76 vCPU-minutes."]}}